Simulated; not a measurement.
{"formula": "Ca3Zn6Ga5", "space_group": "Pmmn", "property": "Bader charges", "method": {"name": "r²SCAN, with Bader's analysis of the density", "program": "our DFT code", "known_error": "In our tests on over 100 crystals, our DFT code's and VASP's mean charges of an element differed by 0.01 e in the median, and by about 0.3 e at most, in perchlorates, where our DFT code's match a calculation with all the electrons."}, "notes": ["Sites are numbered by element in the order of the structure's list, and are given only where an element's atoms differ by 0.05 e or more.", "A Bader charge is not an oxidation state: in a salt it's usually smaller, and in an alloy it also counts how the atoms share the space.", "Our own script averages the atoms' charges, and gives any maximum of the density on a bond between two like atoms of a non-metal or metalloid to those atoms.", "Electrons between the atoms, as in an electride, count as an atom's unless the density has a maximum there."], "values": {"mean_charges_e": {"Ca": 1.36, "Zn": -0.26, "Ga": -0.51}, "charges_of_unlike_sites_e": {"Zn1": -0.15, "Zn2": -0.11, "Zn3": -0.27, "Zn4": -0.37, "Ga1": -0.44, "Ga2": -0.45, "Ga3": -0.59}, "mean_basin_volumes_Å3": {"Ca": 13.7, "Zn": 18.2, "Ga": 21.5}}, "structure": {"origin_choice": 2, "cell": {"a": 4.273, "b": 12.642, "c": 9.552}, "sites": [["Ca", "2a", 0.25, 0.25, 0.2496], ["Ca", "4e", 0.25, 0.5536, 0.2478], ["Zn", "2b", 0.25, 0.75, 0.0465], ["Zn", "2b", 0.25, 0.75, 0.4531], ["Zn", "4e", 0.25, 0.1073, 0.9765], ["Zn", "4e", 0.25, 0.5877, 0.6131], ["Ga", "2a", 0.25, 0.25, 0.7596], ["Ga", "4e", 0.25, 0.1124, 0.5302], ["Ga", "4e", 0.25, 0.5893, 0.8818]], "relaxed_in": "r²SCAN", "starting_structure": "a calculated one from the Alexandria database"}, "ground_state": {"method": "r²SCAN", "program": "our DFT code", "energy_above_hull_meV_per_atom": 38, "magnetic_order": "none"}, "run_times": {"this_property": ["Our DFT code, r²SCAN single point with Bader charges (28 atoms, 168 k-points): 51 s on 16 vCPUs (Intel Xeon)."]}}